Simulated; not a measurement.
{"property": "XPS core-level shifts at a defect", "host": "monoclinic ZrO₂", "formula": "ZrO2", "space_group": "P2_1/c", "defect": "Si on a site of Zr next to an interstitial H", "symbol": "Si_Zr–H_i(+1)", "charge": 1, "series": ["Core-level shifts of Si in monoclinic ZrO₂", "Core-level shifts of the host's atoms around a guest on a site of Zr next to an interstitial H in monoclinic ZrO₂"], "method": "Every value is calculated by DFT, and not measured, in the plane-wave PAW program VASP 6.6.1. The cell has 144 sites, on a lattice from r²SCAN in our DFT code, with one mean-value k-point, a cutoff of 410 eV and the PAW files H, O, Si_GW and Zr_sv. The start is the lowest state of this charge in an earlier search of many sites, shapes and spins, in r²SCAN and HSE06. Its relaxation is in the meta-GGA r²SCAN, as a closed shell. That state's bonds, charges and core levels are used to choose at most three atoms, within 5.5 Å of the defect. On that structure, r²SCAN, the screened hybrid HSE06 and the GGA PBEsol give each one's binding energy as the difference of two total energies (ΔSCF), without and with a whole core hole. Its electron leaves the cell, the valence electrons relax, and the atoms and the other core electrons are held. The hole has no spin, and there is no spin–orbit coupling. Such an energy holds a constant of the PAW file, so only its shift is given, from a reference in the same supercell. Our own code aligns each cell with the perfect one by its far atoms' core levels, and takes out the potential of a charged defect's images, as Kumagai and Oba's point charges (Phys. Rev. B 89, 195205) in the crystal's calculated static permittivity. Bader charges are from critic2, with the smooth valence density summed in the whole density's basins, so they can differ from all-electron ones. The warm-ups start from neutral atoms' density, which in a charged cell draws a harmless warning from VASP's mixer (BRMIX).", "definitions": "A positive shift is to a higher binding energy. It's that between two peaks of one sample, with one Fermi level, in the limit of few defects. A defect that moves the Fermi level also moves all the peaks together, which isn't counted. A charged defect's own potential is counted, with no screening by free carriers or by a nearby defect of the other sign. The initial-state part is from the Kohn–Sham core level in the ground state, and the screening part is the rest, which is negative where the electrons screen the hole better than at the reference. The final state is the one that an SCF with a closed shell reached, and there are no satellites, widths or intensities. Few atoms lie beside a dilute defect, so a shift doesn't show that its peak could be seen. A small v is a vacancy.", "lab_check": "This method missed its lab check, whose mark was a mean miss of 25%. On 36 shifts of a host's atom with one or two known bonds changed, r²SCAN's mean miss was 0.63 eV, or 56% of the measured shifts' mean size (59% in HSE06 and 52% in PBEsol). Of the 34 that were measured at 0.3 eV or more, it gave 33 the right sign and 1 almost no shift, but it gave the smaller shift of Si–H in silicon the wrong sign. All are lines of O, C, Si, Ge or As, so no metal's line was checked, and none was measured at a lone defect in a bulk crystal. They are of the same bond at a surface, at an interface or in a film, where its strain, screening and charge differ. Our shift was too large in 13 of the 14 where our defect was charged (mostly O–H), and too small in 15 of the 22 where it was neutral. On 6 shifts between two forms of a guest, mostly in heavily doped or implanted samples, r²SCAN's mean miss was 2.55 eV (89%), with every sign right. Most of that miss is from two shifts in SiO₂ between forms of opposite charge, which it made about 2.5 times too large.", "known_error": "In our tests in r²SCAN, a cell about twice as large moved 35 shifts at 16 charged defects by a mean 0.02 eV (1.5% of their mean size) and at most 0.08, and 12 shifts at 6 neutral ones by a mean 0.04 eV (6%) and at most 0.15, at a deep defect in silicon. A cutoff of 600 eV with harder PAW files for the light elements moved 20 shifts by a mean 0.01 eV (0.7%). Like atoms' core levels in the perfect cells differ by up to 0.04 eV, and mostly by under 0.01, so a shift of under 0.1 eV means little. Searching 61 defects again, with three times the random moves, found a lower state at 7 of their 183 stable charges (4%).", "notes": ["H has no core level.", "In our tests on a few gas molecules, the frozen core of this PAW file for Si made Si 2p shifts about 10% larger than all-electron ΔSCF's in PySCF with bonds to F or Cl, and about 20% with bonds to O."], "lines": [{"line": "Si 2p", "atom": "Si2", "which": "the defect's own Si", "neighbours_in_r²SCAN": "4 O at 1.62 to 1.69 Å", "Bader_charge_in_r²SCAN_e": 3.15, "against": "the line of Si_Zr(0) in the same crystal", "shift_eV": {"r²SCAN": -0.1, "HSE06": -0.12, "PBEsol": -0.09}, "agreement_between_methods": "The three methods don't settle the sign, as at least one is within 0.1 eV of zero. They span 0.03 eV, or 29% of their mean size.", "parts_in_r²SCAN_eV": {"initial_state": -0.17, "screening": 0.07}, "alignment_and_images_included_in_r²SCAN_eV": 0.16, "reference_sites_in_r²SCAN": [{"neighbours": "4 O at 1.64 to 1.71 Å", "Bader_charge_e": 3.15}]}, {"line": "O 1s", "atom": "O3", "which": "an O that is bonded to H, and is on or near a site of its own, 1.0 Å from the nearest part of the defect", "neighbours_in_r²SCAN": "1 H at 0.99 Å, 3 Zr at 2.19 to 2.32 Å and 1 O at 2.68 Å", "Bader_charge_in_r²SCAN_e": -1.4, "against": "the line of O on the same kind of site in the perfect crystal", "shift_eV": {"r²SCAN": 1.44, "HSE06": 1.43, "PBEsol": 1.31}, "shift_from_the_mean_line_of_all_its_sites_eV": {"r²SCAN": 1.67, "HSE06": 1.68, "PBEsol": 1.53}, "agreement_between_methods": "The three methods agree on the sign. They span 0.13 eV, or 9% of their mean size.", "parts_in_r²SCAN_eV": {"initial_state": 0.78, "screening": 0.66}, "alignment_and_images_included_in_r²SCAN_eV": 0.1, "reference_sites_in_r²SCAN": [{"is_this_atom's": true, "share": 0.5, "neighbours": "4 Zr at 2.15 to 2.27 Å", "Bader_charge_e": -1.36, "shift_from_the_mean_eV": 0.22}, {"share": 0.5, "neighbours": "3 Zr at 2.05 to 2.16 Å", "Bader_charge_e": -1.3, "shift_from_the_mean_eV": -0.22}]}, {"line": "Zr 3d", "atom": "Zr17", "which": "of the Zr at and around the defect, the one with the largest initial-state shift, which is on or near a site of its own, 3.1 Å from the nearest part of the defect", "neighbours_in_r²SCAN": "7 O at 2.03 to 2.52 Å", "Bader_charge_in_r²SCAN_e": 2.67, "against": "the line of Zr in the perfect crystal", "shift_eV": {"r²SCAN": 0.55, "HSE06": 0.59, "PBEsol": 0.53}, "agreement_between_methods": "The three methods agree on the sign. They span 0.06 eV, or 11% of their mean size.", "parts_in_r²SCAN_eV": {"initial_state": 0.58, "screening": -0.03}, "alignment_and_images_included_in_r²SCAN_eV": 0.09, "reference_sites_in_r²SCAN": [{"neighbours": "7 O at 2.05 to 2.27 Å", "Bader_charge_e": 2.66}]}], "structure_in_r²SCAN": {"shape": "One H lies between the sites, with 1 O at 0.99 Å. One Si lies 0.87 Å from a 7-fold site of Zr, with 4 O at 1.62 to 1.69 Å. Those two atoms are 2.28 Å apart.", "largest_force_eV_per_Å": 0.03, "triplet_above_the_closed_shell_at_this_structure_and_k_point_eV": 4.28, "nearest_and_most_shifted_atoms": {"columns": "atom, x, y and z (Å from the defect's middle), Bader charge (e), and initial-state shift (eV; O 1s, Si 2p and Zr 3d) from its own site in the perfect crystal, or for one of the defect's own atoms from its reference", "rows": ["H1 -0.191 -0.934 -0.626 +0.69 –", "Si2 0.191 0.934 0.626 +3.15 -0.17", "O3 -0.931 -1.173 -1.240 -1.40 +0.78", "O4 0.811 1.940 -0.488 -1.50 +0.68", "O5 0.742 1.363 2.115 -1.48 +0.76", "O6 1.019 -0.481 0.470 -1.52 +0.65", "O7 -1.402 1.354 0.980 -1.52 +0.67", "O8 -1.530 -1.344 1.466 -1.29 -0.29", "O9 1.822 -1.532 -2.134 -1.30 +0.22", "O10 0.886 -3.309 -0.556 -1.30 +0.25", "Zr11 0.133 -2.701 -2.523 +2.66 +0.09", "Zr12 -2.540 -2.247 -0.205 +2.68 +0.04", "Zr13 2.242 -0.067 2.443 +2.65 +0.27", "O14 -1.520 1.555 -1.671 -1.30 -0.39", "Zr15 -0.730 2.659 2.881 +2.66 +0.23", "Zr16 -2.099 -0.018 -2.884 +2.67 +0.08", "Zr17 2.607 -2.268 -0.321 +2.67 +0.58", "O18 3.593 -1.188 1.319 -1.36 +0.52"]}, "references": {"Si_Zr(0)": "One Si lies 0.75 Å from a 7-fold site of Zr, with 4 O at 1.64 to 1.71 Å."}, "primitive_cell_Å": ["5.1534 0.0000 -0.0098", "0.0000 5.2249 0.0000", "-0.8617 0.0000 5.2606"], "supercell_matrix": [[-1, -2, -1], [1, -2, 1], [-2, 1, 1]], "nearest_image_Å": 12.5}, "run_times": ["r²SCAN relaxation in VASP, with core levels and a triplet's single point, 2 runs (144 to 145 atoms): 709 to 1,178 s each on 16 vCPUs (AMD EPYC, Intel Xeon).", "r²SCAN relaxation of the perfect cell in VASP, with core levels and Bader charges (144 atoms): 405 s on 16 vCPUs (AMD EPYC).", "r²SCAN single point in VASP, and its Bader charges in critic2, 3 runs (144 to 145 atoms): 212 to 312 s each on 16 vCPUs (AMD EPYC).", "r²SCAN single points without a core hole and with each, in VASP, from a semilocal warm-up, 4 runs (144 to 145 atoms): 296 to 1,214 s each on 16 vCPUs (AMD EPYC).", "HSE06 single point without a core hole, in VASP, from a semilocal warm-up, 3 runs (144 to 145 atoms): 1,082 to 1,351 s each on 16 vCPUs (AMD EPYC, Intel Xeon).", "HSE06 single point with a core hole, in VASP, from a semilocal warm-up, 7 runs (144 to 145 atoms): 842 to 1,304 s each on 16 vCPUs (AMD EPYC, Intel Xeon).", "PBEsol single points without a core hole and with each, in VASP, from a semilocal warm-up, 4 runs (144 to 145 atoms): 230 to 523 s each on 16 vCPUs (AMD EPYC, Intel Xeon).", "PBEsol single point without a core hole, in VASP, from a semilocal warm-up (144 atoms): 140 s on 16 vCPUs (AMD EPYC)."]}